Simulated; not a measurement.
{"formula": "Na3Ca2OsO6", "space_group": "C2/m", "property": "electric field gradients and quadrupole couplings", "method": {"name": "r²SCAN", "program": "dft", "known_error": "These runs use the DFT code's usual PAW data, as the ground state did."}, "notes": ["The gradients are for atoms at rest. Vzz is the tensor's principal value of largest size. A coupling is the size of eQVzz/h, for the isotope's tabulated quadrupole moment Q (Stone, IAEA, INDC(NDS)-0833, 2021). A site's number counts its element's sites in the structure's order.", "Spin–orbit coupling is left out, which can move the gradients at and beside Os. In our tests it moved some heavy elements' by next to nothing, and Bi's in Bi₂Se₃ by over half.", "We haven't compared a gradient at Os with measurement, so the known error doesn't cover it.", "The gradients are those of the magnetic state, whose order, uneven filling of the orbitals or slight distortion can give a site a gradient or an asymmetry that the structure's symmetry forbids. Where it makes a site's atoms differ, the largest is given. An NQR line leaves out the hyperfine field of that order, which would split it.", "The gradient at Os depends on how its open d shell is filled, which spin–orbit coupling, left out here, can change. In our tests on four salts of Fe with nearly degenerate d orbitals, the splittings were mostly 1.6 to 3 times too large.", "The remaining notes are on the crystal's structure and ground state.", "With spin–orbit coupling a gap in r²SCAN is usually too narrow, so it needn't be nearer the real one than the gap without.", "The magnetic orders were compared without spin–orbit coupling, which is strong on Os, and can change which is lowest.", "r²SCAN can choose the wrong magnetic order, or give one to a crystal that really has none."], "caution": "Some of these results are doubtful; see the notes after them.", "structure": {"cell": {"a": 5.676, "b": 9.835, "c": 5.746, "beta": 109.42}, "sites": [["Na", "2a", 0, 0, 0], ["Na", "4g", 0, 0.3402, 0], ["Ca", "4h", 0, 0.1671, 0.5], ["Os", "2d", 0, 0.5, 0.5], ["O", "4i", 0.2779, 0, 0.7066], ["O", "8j", 0.2159, 0.3548, 0.7135]], "relaxed_in": "r²SCAN", "starting_structure": "a calculated one from the Alexandria database"}, "values": {"sites": {"Na1": {"Vzz_1e21_V_per_m2": 1.93, "asymmetry": 0.93, "isotope": "23Na", "quadrupole_coupling_size_MHz": 4.84, "highest_NQR_line_MHz": 2.75}, "Na2": {"Vzz_1e21_V_per_m2": -1.3, "asymmetry": 0.04, "isotope": "23Na", "quadrupole_coupling_size_MHz": 3.26, "highest_NQR_line_MHz": 1.63}, "Ca": {"Vzz_1e21_V_per_m2": 2.82, "asymmetry": 0.21, "isotope": "43Ca", "quadrupole_coupling_size_MHz": 2.78, "highest_NQR_line_MHz": 0.594}, "Os": {"Vzz_1e21_V_per_m2": -3.82, "asymmetry": 0.07, "Vzz_axis": "towards a neighbouring O", "isotope": "189Os", "quadrupole_coupling_size_MHz": 79.3, "highest_NQR_line_MHz": 39.7}, "O1": {"Vzz_1e21_V_per_m2": 7.26, "asymmetry": 0.1, "isotope": "17O", "quadrupole_coupling_size_MHz": 4.49, "highest_NQR_line_MHz": 1.34}, "O2": {"Vzz_1e21_V_per_m2": 7.53, "asymmetry": 0.03, "isotope": "17O", "quadrupole_coupling_size_MHz": 4.66, "highest_NQR_line_MHz": 1.4}}}, "ground_state": {"method": "r²SCAN", "program": "dft", "energy_above_hull_meV_per_atom": 0, "magnetic_order": "antiferromagnetic"}, "notes_on_the_results": {"notes": ["By Löwdin's projections in the DFT code, Os's d orbitals hold 5.74 electrons, and dxy + dx²−y² − (dxz + dyz)/2 − dz² is 0.00, with z along the axis of Vzz. These counts move charge from anions to cations, so they compare only between sites with like neighbours, and to about 0.03 electron. A positive imbalance makes Vzz more positive, but uneven p orbitals, which aren't counted, often outweigh it.", "Where the asymmetry is near 1, Vzz's sign and axis say little.", "The remaining notes are on the crystal's structure and ground state.", "Without a U, the gap in r²SCAN of a compound with moments on an open d shell can be several times too narrow."]}, "run_times": {"this_property": ["r²SCAN single point with electric field gradients (24 atoms, 147 k-points, spin-polarised): 2.2 min on 4 vCPUs (Intel Xeon).", "r²SCAN single point (24 atoms, 147 k-points, spin-polarised): 50 s on 16 vCPUs (Intel Xeon).", "Together these used 22 vCPU-minutes."]}}